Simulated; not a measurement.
{"formula": "Ti4GaC3", "space_group": "P6_3/mmc", "property": "orbital make-up of the electronic states", "method": {"name": "r²SCAN, with Löwdin's projections of the states", "program": "our DFT code", "known_error": "In our tests on 61 crystals, our DFT code and VASP agreed within 0.05 eV on a centre and 1 point on a share nine times in ten, but another choice of orbitals often changes a share by 10 to 60% of itself, and typically moves a centre by 0.1 eV, or by 0.3 for an early metal's d and 0.7 for a metal's p."}, "notes": ["Our DFT code projects the states on free atoms' orbitals, made orthogonal by Löwdin's method, and our own script averages over energy, so counts and shares are approximate.", "A shell's centre is the mean energy of the middle 80% of its filled states, over all its element's atoms, and its marks are the means around their 10% and 90% points. Its count includes its share of the bonds, so a formally empty shell has one too.", "Energies are from the Fermi level, and states are counted down to −17 eV. A shell may have gaps between its marks, so its centre is a mean and needn't be a level. Weight in a distant band can pull a mark far out, and the centre too.", "Densities of states are of both spins, and are converged to about 5%, except beside narrow peaks and in dips. Those at the Fermi level are averaged over about 0.1 eV, so beside a steep edge they take in its tail.", "The rest of the states lies in shells that aren't named, such as most elements' outer s, or in no orbital, as between the atoms. Most metals' empty p shells aren't projected on, so their neighbours' counts and shares take in part of that weight."], "structure": {"cell": {"a": 3.08, "c": 23.174}, "sites": [["Ti", "4e", 0, 0, 0.1554], ["Ti", "4f", "1/3", "2/3", 0.0517], ["Ga", "2c", "1/3", "2/3", 0.25], ["C", "2a", 0, 0, 0], ["C", "4f", "1/3", "2/3", 0.6099]], "relaxed_in": "r²SCAN", "starting_structure": "a calculated one from the Materials Project"}, "values": {"filled_shells": {"Ti 3d": {"electrons_per_atom": 2.7, "centre_eV": -2.81, "lower_mark_eV": null, "upper_mark_eV": -0.7}, "Ga 4s": {"electrons_per_atom": 1.2, "centre_eV": -5.85, "lower_mark_eV": -8.5, "upper_mark_eV": -2.5}, "Ga 4p": {"electrons_per_atom": 2.3, "centre_eV": -2.44, "lower_mark_eV": null, "upper_mark_eV": -0.8}, "C 2p": {"electrons_per_atom": 3.4, "centre_eV": -3.29, "lower_mark_eV": -4.9, "upper_mark_eV": -1.9}}, "states_at_the_fermi_level_per_eV_per_atom": 0.22, "mean_states_per_eV_per_atom_in_ranges_from_the_fermi_level": {"−1.5 to 0 eV": 0.38, "−0.3 to 0 eV": 0.24, "0 to 0.3 eV": 0.22, "0 to 1.5 eV": 0.36}, "shares_at_the_fermi_level_percent": {"Ti 3d": 82, "Ga 4p": 9, "C 2p": 5, "Ga 4s": 1, "the rest": 3}, "states_at_the_fermi_level_per_eV_per_atom_of_its_element": {"Ti 3d": 0.36, "Ga 4s": 0.024, "Ga 4p": 0.16, "C 2p": 0.029}}, "ground_state": {"method": "r²SCAN", "program": "our DFT code", "energy_above_hull_meV_per_atom": 0, "magnetic_order": "none"}, "notes_on_the_results": {"notes": ["Part of Ti 3d lies far down, among the s bands, which pull its lower mark down to −7.5 eV, so that isn't given as a value.", "Part of Ga 4p lies far down, among the s bands, which pull its lower mark down to −7.0 eV, so that isn't given as a value.", "Within 1.5 eV of the Fermi level the density of states, per eV and atom and averaged over about 0.1 eV, is highest (0.96) at −1.15 eV. It stays above half of that from −1.28 to −0.98 eV. Within 1.5 eV of the Fermi level it is lowest (0.21) at −0.70 eV."]}, "run_times": {"this_property": ["Our DFT code, r²SCAN single point with density of states (16 atoms, 507 k-points, 1,728-point k-mesh for the density of states): 17 s on 16 vCPUs (AMD EPYC)."]}}